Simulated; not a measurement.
{"formula": "ScMg14In", "space_group": "P4/mmm", "property": "orbital make-up of the electronic states", "method": {"name": "r²SCAN, with Löwdin's projections of the states", "program": "our DFT code", "known_error": "In our tests on 61 crystals, our DFT code and VASP agreed within 0.05 eV on a centre and 1 point on a share nine times in ten, but another choice of orbitals often changes a share by 10 to 60% of itself, and typically moves a centre by 0.1 eV, or by 0.3 for an early metal's d and 0.7 for a metal's p."}, "notes": ["Our DFT code projects the states on free atoms' orbitals, made orthogonal by Löwdin's method, and our own script averages over energy, so counts and shares are approximate.", "A shell's centre is the mean energy of the middle 80% of its filled states, over all its element's atoms, and its marks are the means around their 10% and 90% points. Its count includes its share of the bonds, so a formally empty shell has one too.", "Energies are from the Fermi level, and states are counted down to −17 eV. A shell may have gaps between its marks, so its centre is a mean and needn't be a level. Weight in a distant band can pull a mark far out, and the centre too.", "Densities of states are of both spins, and are converged to about 5%, except beside narrow peaks and in dips. Those at the Fermi level are averaged over about 0.1 eV, so beside a steep edge they take in its tail.", "The d shell of Sc is wide enough to take in part of the neighbours' states, so its weight in the filled states and at the Fermi level can be too high.", "These states are calculated without spin–orbit coupling, which would split In 5p."], "caution": "Some of these results are doubtful; see the notes after them.", "structure": {"cell": {"a": 6.462, "c": 8.769}, "sites": [["Sc", "1a", 0, 0, 0], ["Mg", "1b", 0, 0, 0.5], ["Mg", "1d", 0.5, 0.5, 0.5], ["Mg", "2e", 0, 0.5, 0.5], ["Mg", "2f", 0, 0.5, 0], ["Mg", "8r", 0.248, 0.248, 0.2496], ["In", "1c", 0.5, 0.5, 0]], "relaxed_in": "r²SCAN", "starting_structure": "a calculated one from the Alexandria database"}, "values": {"filled_shells": {"Sc 3d": {"electrons_per_atom": 2.3, "centre_eV": -0.91, "lower_mark_eV": -2.8, "upper_mark_eV": -0.1}, "In 5s": {"electrons_per_atom": 1.8, "centre_eV": -5.52, "lower_mark_eV": -7.4, "upper_mark_eV": -1.6}, "In 5p": {"electrons_per_atom": 3.5, "centre_eV": -2.72, "lower_mark_eV": -5.0, "upper_mark_eV": -0.7}}, "states_at_the_fermi_level_per_eV_per_atom": 0.57, "mean_states_per_eV_per_atom_in_ranges_from_the_fermi_level": {"−1.5 to 0 eV": 0.45, "−0.3 to 0 eV": 0.51, "0 to 0.3 eV": 0.59, "0 to 1.5 eV": 0.51}, "shares_at_the_fermi_level_percent": {"Sc 3d": 24, "In 5p": 5, "In 5s": 1, "the rest": 69}, "states_at_the_fermi_level_per_eV_per_atom_of_its_element": {"Sc 3d": 2.21, "In 5s": 0.12, "In 5p": 0.48}}, "ground_state": {"method": "r²SCAN", "program": "our DFT code", "energy_above_hull_meV_per_atom": 75, "magnetic_order": "none"}, "notes_on_the_results": {"notes": ["Within 1.5 eV of the Fermi level the density of states, per eV and atom and averaged over about 0.1 eV, is highest (0.60) at +0.25 eV. Within 1.5 eV of the Fermi level it is lowest (0.36) at −1.45 eV.", "The rest of the states lies in shells that aren't named, such as most elements' outer s, or in no orbital, as between the atoms. At the Fermi level it is so large that the named shells are a poor description. Most metals' empty p shells aren't projected on, so their neighbours' counts and shares take in part of that weight."]}, "run_times": {"this_property": ["Our DFT code, r²SCAN single point with density of states (16 atoms, 144 k-points, 800-point k-mesh for the density of states): 25 s on 16 vCPUs (AMD EPYC)."]}}